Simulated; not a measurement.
{"material": "amorphous SiO₂/largely crystalline HfO₂ with an oxide layer of 75% Y and 25% Sr", "family": "dipole layers between amorphous silica and largely crystalline hafnia", "design": {"dopant": "Sr", "codopant": "Y", "share": 75}, "added_cations_1e14_per_cm2": {"Sr": 1.81, "Y": 5.44}, "method": "Learned potentials made this structure. NEP89 quenched the two films, and PET-MAD relaxed them, and then, with every mass set to 25 u, melted the middle of the stack at 5000 K, held it at 3200 K for 4.5 ps, cooled it to 1400 K in 9 ps and then to 100 K, and relaxed it. r²SCAN at 500 eV (PAW, Γ point, dipole correction) then relaxed it for up to 12 steps, towards 0.12 eV/Å. Atoms tagged 0 stayed where the potentials put them, and those tagged 2 moved as one body. The undoped stacks' and crystalline oxides' values were calculated beforehand in the DFT code, with the same PAW files. A threshold shift is the vacuum step of a blank, which is the same stack with a layer of HfO₂, less this stack's.", "check_against_measurements": "This method missed its check: for six elements, differences between mean shifts were 0.32 V off, where 0.25 was allowed and predicting no change gives 0.44. That supports a large change's direction, and not its size. The other quantities are unchecked. Measured with Sr alone, in other stacks: the most negative of five caps of unknown dose (Kirsch et al., Applied Physics Letters, 2008), whose shifts were 0.25 to 0.6 V in size (Sivasubramani et al., VLSI Symposium 2007). Measured with Y alone, in other stacks: −0.14 V for 0.1 nm of its oxide, and −0.22 V for 0.7 nm (Zheng et al., IEEE Transactions on Electron Devices, 2022).", "limits": "There is no silicon channel, gate metal or fixed charge, and the layer was put at the interface by hand. The potentials have no explicit long-range electrostatics. PET-MAD's energies favour large dipoles more than r²SCAN's do, so it probably exaggerates differences between layers. The slab's free faces can set its gap. The melt's height is fixed by an assumed volume for each oxide, which the added thickness mostly repeats.", "note": "This is one small glass. Its step scatters from glass to glass by 0.6 to 1.2 V, depending on the layer, so only the mean of many is a prediction. A state's shares are as the DFT code divides it among the atoms, and another division would give other shares.", "zero_of_the_shifts": "The blank only adds HfO₂ to HfO₂, which should shift nothing, yet its vacuum step lies 0.26 ± 0.05 V from that of the stack with no layer, for an unknown cause. So the zero of these shifts is unsure by about that much, and those from the blank were mostly more negative than the measured ones.", "threshold_shift_of_all_cells_V": {"mean": -0.587, "standard_error": 0.08, "cells": 128, "mean_from_the_stack_with_no_layer": -0.322}, "r2SCAN": {"vacuum_step_hafnia_less_silica_eV": -0.881, "slab_gap_eV": 4.211, "highest_filled_state_shares": {"O": 0.95, "Si": 0.02, "Hf": 0.02, "Y": 0.01, "Sr": 0.01}, "lowest_empty_state_shares": {"O": 0.39, "Si": 0.0, "Hf": 0.61, "Y": 0.0, "Sr": 0.0}, "threshold_shift_V": 0.107, "largest_force_left_eV_per_angstrom": 0.093, "dopants": {"Sr": {"effective_coordination_number": 5.7, "oxygen_bond_angstrom": 2.58, "share_of_its_oxygens_on_Si": 0.67, "share_of_its_oxygens_on_Hf": 0.33}, "Y": {"effective_coordination_number": 5.11, "oxygen_bond_angstrom": 2.261, "share_of_its_oxygens_on_Si": 0.41, "share_of_its_oxygens_on_Hf": 0.63}}, "Si_O_Si_bridges": 40, "oxygens_on_one_Si": 16, "O_O_bonds": 0}, "structure_from_the_learned_potentials": {"cell_angstrom": [10.5, 10.5, 29.0], "elements": "O O O O O O Si O O O O Si O Si O O O O O O Si Si O O O Si O O Si Si O O Si O O O Si Si O O O Si O Si O Si O O O O O Si Si Si O O Si Si O Si O Si O Si O O O Si O O O Si O O O Hf O O O Hf Hf Hf O O O Hf Hf O O O O O O O O O O O Hf O O Hf O Hf O Hf O O Hf Hf O O Hf O O Hf Hf Hf O O O O O Hf Hf Hf O O O O O O Hf O O O Hf Hf O O Hf Hf O O O O Y O O Y O Sr O O Y O Y O O O Y Sr Y", "tags": "1000110101101101010001000110101111010011010010111001100011011011001000101211222212112122121222211111122121122121211221122221211112122112111222121111111111111111111", "positions_angstrom": [[0.785, 5.112, 16.54], [0.661, 9.747, 8.138], [6.392, 0.08, 5.874], [7.056, 6.276, 7.763], [8.469, 10.18, 9.908], [6.663, 4.396, 9.719], [3.548, 4.322, 8.385], [9.478, 1.187, 11.89], [1.014, 5.761, 5.515], [1.855, 9.077, 10.493], [7.296, 10.429, 16.179], [2.032, 4.522, 5.814], [3.013, 6.95, 11.557], [6.854, 9.911, 9.849], [0.21, 8.219, 6.02], [8.779, 2.132, 9.446], [8.786, 9.761, 6.863], [3.632, 5.361, 9.59], [6.623, 9.384, 8.288], [3.448, 2.837, 9.032], [7.683, 5.137, 8.694], [6.256, 9.669, 12.796], [4.848, 4.446, 7.416], [6.923, 8.059, 5.938], [3.56, 4.6, 5.162], [10.394, 5.749, 9.414], [5.256, 5.44, 11.694], [0.083, 6.417, 7.927], [1.571, 10.176, 9.382], [8.781, 2.547, 7.888], [7.579, 10.329, 13.522], [2.868, 4.273, 11.878], [1.588, 7.682, 11.284], [0.796, 8.124, 12.632], [0.452, 0.403, 5.76], [5.658, 2.809, 11.536], [10.4, 6.648, 6.317], [6.131, 1.59, 6.441], [0.49, 4.295, 9.72], [9.069, 1.454, 14.85], [1.228, 3.154, 5.365], [10.182, 5.011, 17.684], [7.602, 1.926, 7.0], [0.953, 1.858, 6.326], [0.607, 6.79, 10.414], [5.069, 4.354, 5.809], [8.784, 5.842, 9.67], [6.594, 9.067, 11.272], [3.372, 1.56, 11.438], [2.431, 1.623, 6.936], [10.278, 2.245, 7.38], [9.407, 0.935, 10.346], [4.976, 1.371, 11.308], [3.51, 1.493, 8.128], [5.62, 2.829, 5.489], [5.017, 1.381, 7.594], [7.553, 0.862, 14.829], [6.396, 4.249, 11.347], [8.871, 6.285, 5.83], [3.672, 5.488, 11.238], [0.592, 0.869, 9.992], [7.275, 6.494, 6.172], [9.459, 6.48, 13.892], [0.377, 7.197, 13.985], [2.263, 4.556, 7.426], [8.531, 4.134, 7.756], [5.802, 0.655, 10.079], [10.399, 9.663, 6.693], [6.222, 5.468, 5.417], [3.064, 0.186, 8.937], [1.538, 6.073, 14.168], [7.186, 9.444, 6.752], [3.843, 9.258, 19.586], [4.09, 10.353, 23.825], [4.072, 10.062, 16.576], [9.472, 7.832, 19.682], [9.326, 2.707, 21.824], [7.586, 7.913, 23.78], [7.592, 10.356, 23.828], [5.838, 3.954, 23.408], [7.647, 0.427, 18.124], [7.589, 1.296, 22.303], [9.402, 1.527, 18.113], [0.5, 1.596, 20.186], [4.088, 2.66, 23.775], [2.331, 9.099, 15.858], [4.093, 6.54, 22.302], [9.339, 0.176, 22.014], [3.358, 4.199, 17.379], [4.087, 5.104, 23.833], [4.228, 1.566, 20.124], [2.332, 2.7, 21.822], [0.593, 5.1, 23.838], [9.334, 7.954, 21.822], [5.841, 0.177, 22.01], [7.686, 4.008, 19.867], [8.881, 4.306, 16.988], [4.096, 6.836, 20.213], [2.573, 5.497, 15.764], [7.552, 7.25, 20.107], [0.56, 8.432, 15.072], [5.842, 9.206, 23.4], [5.835, 2.704, 21.82], [5.925, 3.02, 19.689], [7.588, 5.105, 23.837], [9.232, 2.835, 19.721], [2.284, 1.187, 18.257], [0.583, 2.658, 23.778], [9.336, 3.955, 23.412], [5.702, 8.108, 19.738], [5.841, 5.425, 22.018], [5.718, 8.564, 13.818], [7.589, 6.544, 22.308], [9.402, 6.409, 18.155], [9.04, 9.499, 18.56], [2.343, 9.202, 23.4], [0.593, 6.538, 22.305], [0.468, 0.174, 18.665], [5.641, 7.011, 18.017], [2.348, 7.949, 21.816], [7.582, 2.662, 23.78], [4.096, 7.911, 23.773], [9.341, 5.428, 22.025], [2.212, 7.952, 19.562], [4.089, 1.291, 22.3], [7.39, 5.76, 17.154], [0.623, 6.736, 20.2], [0.605, 9.257, 20.037], [1.579, 9.178, 17.718], [0.598, 7.908, 23.772], [5.797, 1.758, 17.973], [2.341, 5.422, 22.015], [9.34, 9.207, 23.405], [3.552, 3.889, 14.864], [7.554, 1.422, 20.051], [0.591, 10.349, 23.831], [4.236, 5.542, 18.568], [4.175, 0.364, 18.441], [0.212, 4.082, 18.954], [2.337, 0.174, 22.012], [0.588, 1.29, 22.305], [2.339, 3.954, 23.408], [6.124, 9.668, 18.561], [5.842, 7.953, 21.816], [1.106, 2.292, 13.11], [4.209, 4.137, 19.98], [5.684, 8.573, 16.085], [2.104, 0.228, 14.634], [5.194, 0.4, 12.621], [1.503, 2.906, 10.995], [7.389, 7.336, 16.029], [9.112, 3.964, 14.34], [3.498, 7.42, 15.674], [2.592, 6.629, 18.097], [3.102, 2.039, 13.697], [6.725, 4.854, 15.496], [2.328, 2.98, 19.546], [7.586, 4.443, 12.371], [5.954, 4.445, 18.026], [6.374, 1.95, 14.819], [5.346, 3.337, 16.141], [7.08, 6.508, 13.584], [0.054, 0.409, 13.634]]}, "structure_after_r2SCAN": {"cell_angstrom": [10.5, 10.5, 29.0], "elements": "O O O O O O Si O O O O Si O Si O O O O O O Si Si O O O Si O O Si Si O O Si O O O Si Si O O O Si O Si O Si O O O O O Si Si Si O O Si Si O Si O Si O Si O O O Si O O O Si O O O Hf O O O Hf Hf Hf O O O Hf Hf O O O O O O O O O O O Hf O O Hf O Hf O Hf O O Hf Hf O O Hf O O Hf Hf Hf O O O O O Hf Hf Hf O O O O O O Hf O O O Hf Hf O O Hf Hf O O O O Y O O Y O Sr O O Y O Y O O O Y Sr Y", "tags": "1000110101101101010001000110101111010011010010111001100011011011001000101211222212112122121222211111122121122121211221122221211112122112111222121111111111111111111", "positions_angstrom": [[1.086, 5.301, 16.413], [0.661, 9.747, 8.138], [6.392, 0.08, 5.874], [7.056, 6.276, 7.763], [8.525, 10.197, 9.866], [6.648, 4.395, 9.693], [3.548, 4.322, 8.385], [9.55, 1.184, 11.881], [1.014, 5.761, 5.515], [1.869, 9.087, 10.463], [7.475, 10.513, 16.065], [2.032, 4.522, 5.814], [3.014, 6.956, 11.51], [6.907, 9.943, 9.82], [0.21, 8.219, 6.02], [8.796, 2.156, 9.452], [8.786, 9.761, 6.863], [3.616, 5.355, 9.59], [6.623, 9.384, 8.288], [3.448, 2.837, 9.032], [7.683, 5.137, 8.694], [6.363, 9.707, 12.745], [4.848, 4.446, 7.416], [6.923, 8.059, 5.938], [3.56, 4.6, 5.162], [10.386, 5.773, 9.419], [5.278, 5.485, 11.658], [0.083, 6.417, 7.927], [1.576, 10.186, 9.364], [8.781, 2.547, 7.888], [7.716, 10.334, 13.431], [2.93, 4.257, 11.895], [1.601, 7.702, 11.255], [0.855, 8.21, 12.607], [0.452, 0.403, 5.76], [5.686, 2.865, 11.584], [10.4, 6.648, 6.317], [6.131, 1.59, 6.441], [0.505, 4.332, 9.72], [9.448, 1.254, 14.786], [1.228, 3.154, 5.365], [10.462, 5.182, 17.524], [7.602, 1.926, 7.0], [0.953, 1.858, 6.326], [0.565, 6.833, 10.428], [5.069, 4.354, 5.809], [8.777, 5.848, 9.671], [6.651, 9.091, 11.222], [3.458, 1.561, 11.392], [2.431, 1.623, 6.936], [10.278, 2.245, 7.38], [9.438, 0.958, 10.339], [5.063, 1.407, 11.301], [3.51, 1.493, 8.128], [5.62, 2.829, 5.489], [5.017, 1.381, 7.594], [7.878, 0.862, 14.717], [6.416, 4.303, 11.328], [8.871, 6.285, 5.83], [3.693, 5.499, 11.236], [0.622, 0.895, 9.963], [7.275, 6.494, 6.172], [9.753, 6.415, 13.907], [0.616, 7.232, 13.986], [2.263, 4.556, 7.426], [8.531, 4.134, 7.756], [5.898, 0.722, 10.064], [10.399, 9.663, 6.693], [6.222, 5.468, 5.417], [3.064, 0.186, 8.937], [1.881, 6.219, 14.061], [7.186, 9.444, 6.752], [4.14, 9.434, 19.413], [4.395, 10.575, 23.647], [4.354, 10.208, 16.434], [9.766, 8.018, 19.504], [9.631, 2.928, 21.645], [7.891, 8.134, 23.601], [7.897, 10.577, 23.65], [6.142, 4.176, 23.229], [7.942, 0.604, 17.971], [7.894, 1.517, 22.124], [9.69, 1.704, 17.94], [0.798, 1.799, 20.005], [4.393, 2.882, 23.596], [2.631, 9.22, 15.738], [4.397, 6.762, 22.123], [9.644, 0.398, 21.836], [3.623, 4.327, 17.297], [4.392, 5.325, 23.655], [4.533, 1.765, 19.942], [2.637, 2.922, 21.644], [0.898, 5.322, 23.659], [9.639, 8.176, 21.644], [6.146, 0.399, 21.832], [7.984, 4.201, 19.68], [9.173, 4.435, 16.851], [4.402, 7.026, 20.038], [2.877, 5.651, 15.676], [7.857, 7.436, 19.942], [0.83, 8.487, 15.038], [6.147, 9.427, 23.222], [6.14, 2.925, 21.641], [6.226, 3.206, 19.514], [7.892, 5.326, 23.659], [9.533, 3.026, 19.542], [2.584, 1.357, 18.088], [0.888, 2.88, 23.6], [9.641, 4.176, 23.234], [6.002, 8.288, 19.577], [6.146, 5.646, 21.839], [5.86, 8.577, 13.741], [7.894, 6.765, 22.129], [9.675, 6.576, 17.981], [9.332, 9.68, 18.396], [2.648, 9.424, 23.222], [0.898, 6.759, 22.127], [0.76, 0.362, 18.508], [5.963, 7.179, 17.858], [2.653, 8.171, 21.637], [7.887, 2.883, 23.602], [4.401, 8.132, 23.595], [9.646, 5.649, 21.847], [2.508, 8.141, 19.381], [4.394, 1.513, 22.122], [7.695, 5.926, 16.986], [0.921, 6.936, 20.015], [0.902, 9.459, 19.88], [1.874, 9.335, 17.584], [0.903, 8.13, 23.594], [6.095, 1.933, 17.788], [2.646, 5.644, 21.837], [9.645, 9.428, 23.227], [3.845, 4.019, 14.776], [7.849, 1.621, 19.873], [0.896, 10.571, 23.652], [4.548, 5.708, 18.421], [4.477, 0.539, 18.284], [0.504, 4.277, 18.801], [2.642, 0.396, 21.833], [0.893, 1.512, 22.126], [2.644, 4.175, 23.229], [6.426, 9.873, 18.471], [6.147, 8.174, 21.637], [1.189, 2.329, 13.004], [4.528, 4.339, 19.848], [5.937, 8.67, 15.982], [2.358, 0.317, 14.498], [5.328, 0.459, 12.616], [1.556, 2.924, 10.918], [7.697, 7.491, 15.859], [9.138, 3.82, 14.205], [3.808, 7.557, 15.576], [2.905, 6.794, 17.934], [3.19, 2.273, 13.584], [7.017, 5.006, 15.34], [2.642, 3.174, 19.346], [7.655, 4.525, 12.281], [6.241, 4.609, 17.841], [6.969, 2.189, 14.691], [5.677, 3.461, 15.966], [7.417, 6.649, 13.456], [0.353, 0.306, 13.489]]}, "run_times": ["melt and quench of 2 cells with the learned potential PET-MAD, 64 runs (163 atoms): 2,223 to 6,086 s each on 4 vCPUs (AMD EPYC, Intel Xeon).", "r²SCAN relaxation, 128 runs (163 atoms): 107 to 1,267 s each on 16 vCPUs (AMD EPYC, Intel Xeon).", "HSE06 single point, 4 runs (163 atoms): 440 to 743 s each on 16 vCPUs (AMD EPYC)."]}